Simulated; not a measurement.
{"formula": "YGaI", "space_group": "P-3m1", "property": "band gap", "method": {"name": "HSE06, without phonons or spin–orbit coupling, but for the values that name the coupling", "program": "dft", "known_error": "In our tests HSE06 closed several narrow gaps, of up to 0.3 eV, and an optical one of 0.75 eV. A zero can also be false where the real crystal has a lower symmetry."}, "notes": ["The calculation keeps the crystal's symmetry, so it could miss a gap that needs orbitals or charges to order, or atoms to pair."], "values": {"band_gap_eV": 0.0, "band_gap_with_spin_orbit_eV": 0.0}, "structure": {"cell": {"a": 4.158, "c": 11.46}, "sites": [["Y", "2c", 0, 0, 0.1756], ["Ga", "2d", "1/3", "2/3", 0.0286], ["I", "2d", "1/3", "2/3", 0.6499]], "relaxed_in": "r²SCAN+rVV10", "starting_structure": "a calculated one from the Materials Project"}, "ground_state": {"method": "r²SCAN+rVV10", "program": "dft", "energy_above_hull_meV_per_atom": 0, "band_gap_eV": 0.0, "band_gap_with_spin_orbit_eV": 0.0, "magnetic_order": "none"}, "notes_on_the_results": {"notes": ["The valence and conduction bands overlap, by at least 0.25 eV.", "When HSE06 is made self-consistent with spin–orbit coupling, any gap is still under 0.05 eV."]}, "run_times": {"this_property": ["HSE06 single point with band energies (6 atoms, 144 k-points, bands at 4 k-points): 83 s on 16 vCPUs (AMD EPYC).", "HSE06+SOC single point with band energies (6 atoms, 144 k-points, bands at 3 k-points): 6.2 min on 16 vCPUs (AMD EPYC).", "Together these used 2.0 vCPU-hours."]}}